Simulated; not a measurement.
{"formula": "Cu4ZnGe", "space_group": "Cmcm", "property": "plasma frequency and Fermi velocity", "method": {"name": "r²SCAN", "program": "The DFT code and BoltzTraP2 26.3.1", "known_error": "In our tests on 28 metals, its plasma frequencies missed the measured ones by 13% in the median and were mostly too high, most of all in the magnets Fe and FeSn, at 1.7 and 2.6 times the measured."}, "notes": ["BoltzTraP2 interpolated the bands from 4200 irreducible k-points. The sums over the Fermi surface are at 300 K, without spin–orbit coupling. The plasma frequency is Drude's, unscreened. All electrons are taken to have one mean free path λ, which isn't calculated. Correlations that make electrons heavier are left out."], "values": {"plasma_frequency_eV": 6.73, "rms_fermi_velocity_1e5_m_per_s": 8.43, "resistivity_times_mean_free_path_1e-16_ohm_m2": 9.79, "lowest_plasma_frequency_eV": 5.49, "highest_plasma_frequency_eV": 7.48, "resistivity_times_mean_free_path_along_best_axis_1e-16_ohm_m2": 8.23, "resistivity_times_mean_free_path_along_worst_axis_1e-16_ohm_m2": 15.3}, "structure": {"cell": {"a": 3.697, "b": 17.212, "c": 4.993}, "sites": [["Cu", "4a", 0, 0, 0], ["Cu", "4c", 0, 0.4246, 0.25], ["Cu", "8f", 0, 0.1492, 0.5037], ["Zn", "4c", 0, 0.2733, 0.25], ["Ge", "4c", 0, 0.5818, 0.25]], "relaxed_in": "r²SCAN", "starting_structure": "a calculated one from the Alexandria database"}, "ground_state": {"method": "r²SCAN", "program": "dft", "energy_above_hull_meV_per_atom": 102, "magnetic_order": "none"}, "notes_on_the_results": {"notes": ["The plasma frequency is 7.48 eV along a, 7.07 along c and 5.49 along b, with a root mean square of 6.73. On their own k-mesh, these sums have 0.32 states per eV and atom at the Fermi level.", "The resistivity times λ is 8.23 × 10⁻¹⁶ Ω m² along a, 8.38 along c and 15.3 along b, with a harmonic mean of 9.79."]}, "run_times": {"this_property": ["r²SCAN single point with band energies, 14 runs (12 atoms, 336 k-points): from 11 s (bands at 96 k-points) to 57 s (bands at 840 k-points) on 16 vCPUs (Intel Xeon), summing to 7.0 min.", "BoltzTraP2, band interpolation and Boltzmann transport, 4 runs (12 atoms, 8 bands): from 11 s (96 irreducible k-points) to 21 s (1,573 irreducible k-points) on 4 vCPUs (AMD EPYC), summing to 58 s.", "BoltzTraP2, band interpolation and Boltzmann transport (12 atoms, 8 bands, 4,200 irreducible k-points): 55 s on 32 vCPUs (AMD EPYC).", "Together these used 2.4 vCPU-hours."]}}